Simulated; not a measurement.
{"formula": "MgCoBr4", "space_group": "C2/m", "property": "refractive index and optical absorption", "method": {"name": "r²SCAN+U+rVV10 by independent particles, moved to HSE06's gap, without excitons, local fields, phonons or spin–orbit coupling", "program": "dft", "known_error": "We have no test on magnets, and in our tests on 54 other crystals with direct gaps over 1.2 eV, it missed the refractive index measured below the gap by 3% on average."}, "notes": ["In a magnet one shift for all transitions is crude, and those within an ion's own shell, which colour many such crystals, are missing. Local fields would lower the index and the absorption most for light polarised perpendicular to its layers. In our tests on four layered semiconductors, that index less the one within the layers was 0.2 to 0.6 too high, so a large birefringence may be half the real one, and a small one many times too small or of the wrong sign.", "The onsets share the error of HSE06's gap. In our tests on 44 magnetic insulators of 3d metals, HSE06 missed the measured gap, mostly an edge of absorption, by 0.7 eV on average, and was usually too wide.", "The remaining notes are on the crystal's structure and ground state.", "In our tests on five chlorides and bromides, the gap in r²SCAN with a U was up to 1.5 eV too narrow.", "r²SCAN+U+rVV10 can choose the wrong magnetic order, or give one to a crystal that really has none."], "values": {"refractive_index_at_long_wavelengths": 1.92, "electronic_permittivity": 3.67, "refractive_index_at_589_nm": 1.96, "refractive_index_at_589_nm_by_polarisation": {"nearly perpendicular to the bc plane": 1.93, "at 3° from c": 1.97, "along b": 1.98}, "birefringence_at_long_wavelengths": 0.045, "birefringence_at_589_nm": 0.05, "abbe_number": 29, "onset_of_direct_absorption_at_1_per_μm_eV": 3.9, "onset_above_band_gap_eV": 0.23, "onset_of_direct_absorption_at_10_per_μm_eV": 4.51, "direct_absorption_at_589_nm_per_μm": 0, "efficiency_of_an_ideal_solar_cell_0.5_μm_thick_by_direct_absorption_percent": 0.1}, "structure": {"cell": {"a": 12.6, "b": 3.785, "c": 6.555, "beta": 99.97}, "sites": [["Mg", "2a", 0, 0, 0], ["Co", "2d", 0, 0.5, 0.5], ["Br", "4i", 0.1172, 0, 0.3779], ["Br", "4i", 0.3804, 0, 0.1318]], "relaxed_in": "r²SCAN+U+rVV10 (U = 2.3 eV on Co)", "starting_structure": "a calculated one from the Alexandria database"}, "ground_state": {"method": "r²SCAN+U+rVV10", "program": "dft", "energy_above_hull_meV_per_atom": 4, "magnetic_order": "antiferromagnetic"}, "notes_on_the_results": {"notes": ["Every transition is moved up by 0.92 eV, which makes the least direct gap 3.69 eV, as in HSE06. The band gap in HSE06 is 3.67 eV, and without phonons nothing is absorbed between the two.", "The transition across r²SCAN+U+rVV10's least direct gap is forbidden or nearly so: its Kane energy 2|p|²/m is under 0.01 eV. No transition at that point up to 3.0 eV higher has a mean Kane energy of 1 eV.", "Some polarisation reaches 1 per μm at 3.87 eV, and at 4.16 eV all of them do, a spread of 0.29 eV. The first polarisation lies nearly perpendicular to the bc plane and the last along b, 90° apart. In between, the strongest absorption falls back to 1.2 per μm, at 4.06 eV.", "Up to 11 eV, the mean ε₂, smoothed by 0.1 eV, has peaks of 1.6 at 4.9 eV and 6.7 at 8.7 eV."]}, "run_times": {"this_property": ["HSE06 single point with band energies (12 atoms, 24 k-points, bands at 8 k-points, spin-polarised): 26 s on 16 vCPUs (AMD EPYC).", "r²SCAN+U+rVV10 single point with independent-particle optics (12 atoms, 120 k-points, 60-point k-mesh for the optics, 121 bands, k·p interpolation between the k-points, spin-polarised): 2.0 min on 16 vCPUs (Intel Xeon).", "r²SCAN+U+rVV10 single point with independent-particle optics (12 atoms, 120 k-points, 1 k-point for the optics, 35 empty bands, spin-polarised): 18 s on 16 vCPUs (AMD EPYC).", "Together these used 44 vCPU-minutes."]}}